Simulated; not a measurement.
{"formula": "BaGaAlTe4", "space_group": "P4/nbm", "property": "point defect", "of": {"defect": "N on Te's site"}, "method": {"name": "HSE06 supercell at one k-point, with the atoms held where r²SCAN+rVV10 left them after a search in PBEsol, and corrected for its size", "program": "VASP 6.6.1, with our DFT code for the band gap and the permittivities, our DFT code for the step to the valence-band top, and pydefect 0.10.1 for the correction", "known_error": "Only two deep acceptors' levels were checked, which were 0.06 and 0.13 eV deeper than measured; it binds localised holes less deeply than our study in r²SCAN, by up to 2 eV in the widest gaps. Any check of this hybrid's levels against measurement, here or in the notes, used r²SCAN's step from the supercell's highest filled level to the valence-band top. None was repeated with the hybrid's own step, which is used here. That step is calculated in our DFT code, and is taken to be the same in VASP."}, "notes": ["Charges from +1 to −1 were calculated, in a supercell of 56 atoms whose images lie 13.4 Å apart. There, at one mean-value k-point, away from Γ, VASP relaxed eight defect structures with PBEsol, and then, with r²SCAN+rVV10, the best at each charge that the defect held. A relaxation stops, often at its first step in the second functional, once it is predicted to gain under 4 meV more in the first or 8 meV in the second, and that gain is counted. One that runs out of steps may have up to 50 meV left. The size correction (after Kumagai and Oba) uses a static permittivity of 9.3 to 11.8 by axis.", "Only the nearest neighbours are listed, so longer bonds may be left out.", "The remaining notes are on the crystal's structure and ground state.", "The gap in r²SCAN+rVV10 is typically 20 to 30% too narrow, by our tests.", "With spin–orbit coupling a gap in r²SCAN+rVV10 is usually too narrow, so it needn't be nearer the real one than the gap without."], "structure": {"origin_choice": 2, "cell": {"a": 8.511, "c": 6.724}, "sites": [["Ba", "2a", 0.25, 0.25, 0], ["Ga", "2c", 0.75, 0.25, 0], ["Al", "2d", 0.75, 0.25, 0.5], ["Te", "8m", 0.0812, 0.9188, 0.2525]], "relaxed_in": "r²SCAN+rVV10", "starting_structure": "a calculated one, made by putting other elements into a structure from the Materials Project or the Crystallography Open Database and relaxing it with the learned potential PET-OMat"}, "values": {"host_band_gap_eV": 1.67, "stable_charges": [0, -1], "further_charges_may_be_stable": true, "transition_levels": [{"charges": "0/-1", "above_valence_band_eV": 0.3, "below_conduction_band_eV": 1.36}]}, "ground_state": {"method": "r²SCAN+rVV10", "program": "our DFT code", "energy_above_hull_meV_per_atom": 0, "magnetic_order": "none"}, "notes_on_the_results": {"notes": ["VASP then ran HSE06 on three of the defect's structures and on the perfect cell, with the atoms held. Those are the states that were stable in r²SCAN or might become so, and the hybrid hasn't tested any other charge. The valence-band top is the perfect cell's highest level, moved by HSE06's own step from its k-point to the true top, and the gap of 1.7 eV is HSE06's by our DFT code. These values leave out spin–orbit coupling, which narrows the ground state's gap by 0.25 eV. The step from the perfect cell's highest filled level to the valence-band top is 0.21 eV, by two HSE06 runs in our DFT code on r²SCAN+rVV10's structures: the perfect supercell at its one k-point, and the crystal's own cell on a k-mesh. Having only one k-point shifts that level, usually downwards through the exact exchange, and counting the step from it cancels that error.", "As the Fermi level rises through the gap, the defect's charge goes from 0 to −1. (0/−1) lies 0.30 eV above the valence-band top and 1.36 eV below the conduction-band bottom. No positive state was found to be stable in the gap (but no starting structure put a second hole into the first one's distortion).", "Counting from the valence-band top, the study from r²SCAN+rVV10's energies, in the same gap, has (0/−1) at 0.47 eV. That study's energy at a charge of 0 isn't plain r²SCAN's, whose self-interaction tends to spread a carrier. The trapped hole's energy is taken from its orbital, as calculated in the same structure without that carrier.", "At a charge of −1, it has 1 Al at 1.83 Å, 1 Ga at 1.94 Å and 2 Ba at 2.79 Å, where Te had 1 Al at 2.63 Å, 1 Ga at 2.65 Å and 2 Ba at 3.59 Å, and lies 0.7 Å off the site, and 2 Ba atoms have moved 1.0 Å towards the defect's site. At a charge of 0, with one unpaired electron and 67% of the atoms' spin on one N, it has 1 Al at 1.82 Å, 1 Ga at 1.89 Å and 1 Ba at 2.90 Å, where Te had 1 Al at 2.63 Å, 1 Ga at 2.65 Å and 2 Ba at 3.59 Å (of which 1 Ba is now 4.16 Å away), and lies 0.9 Å off the site, and one Ba atom has moved 0.7 Å towards the defect's site.", "With self-interaction taken out, the study in r²SCAN traps a hole 0.47 eV from the valence-band top, at a charge of 0. Methods can differ by half an eV or more on such a carrier, even on one structure."]}, "run_times": {"this_property": ["Our DFT code, r²SCAN single point, 2 runs (14 atoms): 13 s (24 k-points) and 21 s (72 k-points) on 4 vCPUs (AMD EPYC).", "Our DFT code, r²SCAN single point with band energies (14 atoms, 24 k-points, bands at 34 k-points): 16 s on 16 vCPUs (AMD EPYC).", "Our DFT code, r²SCAN single point with band energies, 2 runs (14 atoms, 24 k-points): 19 s (bands at 11 k-points) and 19 s (bands at 8 k-points) on 4 vCPUs (AMD EPYC).", "Our DFT code, HSE06 single point with band energies (14 atoms, 36 k-points, bands at 1 k-point): 3.0 min on 16 vCPUs (AMD EPYC).", "Our DFT code, r²SCAN single point with band energies (14 atoms, 54 k-points, bands at 4 k-points): 16 s on 4 vCPUs (AMD EPYC).", "Our DFT code, r²SCAN DFPT Γ-point phonons, permittivity and Born charges with their ground state (14 atoms, 54 k-points, further k-points of its own for the field's response): 78 s on 16 vCPUs (AMD EPYC).", "pydefect, finite-size charge corrections, 16 runs: 2 to 3 s each on 4 vCPUs (AMD EPYC), summing to 40 s.", "Our DFT code, HSE06 single point of the perfect supercell for the step to the valence-band top (56 atoms, 1 k-point): 25 s on 16 vCPUs (Intel Xeon).", "Our DFT code, HSE06 single point with band edges for the step to the valence-band top (14 atoms, 36 k-points): 47 s on 16 vCPUs (Intel Xeon).", "Its runs, timed or not, include those on the perfect crystal, and the semilocal search for the defect's structures."]}}